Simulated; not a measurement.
{"formula": "Tb5C2Br9", "space_group": "P2_1/c", "property": "refractive index and optical absorption", "method": {"name": "r²SCAN+rVV10 by independent particles, moved to HSE06's gap, without excitons, local fields, phonons or spin–orbit coupling", "program": "our DFT code", "known_error": "We have no test with 4f electrons held in the core, and in our tests on 54 other crystals with direct gaps over 1.2 eV, it missed the refractive index measured below the gap by 3% on average."}, "notes": ["The 4f electrons of Tb are held in the core, so every transition from or to them is missing, and the real crystal can absorb light below these onsets.", "The onsets share the error of HSE06's gap. In our tests on six semiconductors with 4f electrons in the core, HSE06's gap was narrower than the measured one, mostly an edge of absorption, by 0.35 eV on average and by up to 0.6.", "Coordinates of k are in the reciprocal axes of the conventional cell.", "The remaining notes are on the crystal's structure and ground state.", "Tb is calculated as trivalent, with its 4f electrons held in the core, so their moment and levels are left out. Its PAW file is pslibrary's, regenerated with an added f projector that was set by agreement with VASP."], "caution": "Some of these results are doubtful; see the notes after them.", "structure": {"cell": {"a": 9.726, "b": 16.346, "c": 13.259, "beta": 120.89}, "sites": [["Tb", "4e", 0.0018, 0.0552, 0.237], ["Tb", "4e", 0.0105, 0.1642, 0.7235], ["Tb", "4e", 0.1653, 0.5443, 0.0372], ["Tb", "4e", 0.2246, 0.1855, 0.5554], ["Tb", "4e", 0.367, 0.0569, 0.8145], ["C", "4e", 0.072, 0.031, 0.6703], ["C", "4e", 0.1314, 0.0882, 0.6205], ["Br", "4e", 0.0849, 0.6965, 0.1682], ["Br", "4e", 0.0951, 0.5704, 0.6476], ["Br", "4e", 0.1054, 0.1915, 0.1419], ["Br", "4e", 0.2905, 0.6782, 0.9678], ["Br", "4e", 0.311, 0.1829, 0.9405], ["Br", "4e", 0.3142, 0.065, 0.4435], ["Br", "4e", 0.3148, 0.5594, 0.4601], ["Br", "4e", 0.479, 0.5679, 0.2398], ["Br", "4e", 0.4792, 0.6811, 0.7439]], "relaxed_in": "r²SCAN+rVV10", "starting_structure": "a measured one from the Crystallography Open Database"}, "values": {"refractive_index_at_long_wavelengths": 2.22, "electronic_permittivity": 4.94, "refractive_index_at_589_nm": 2.3, "refractive_index_at_589_nm_by_polarisation": {"at 58° from c": 2.25, "along b": 2.29, "at 27° from a": 2.35}, "birefringence_at_long_wavelengths": 0.082, "birefringence_at_589_nm": 0.093, "abbe_number": null, "onset_of_direct_absorption_at_1_per_μm_eV": 1.73, "onset_above_band_gap_eV": 0.45, "onset_of_direct_absorption_at_10_per_μm_eV": 2.81, "direct_absorption_at_589_nm_per_μm": 0.39, "efficiency_of_an_ideal_solar_cell_0.5_μm_thick_by_direct_absorption_percent": 15.6}, "ground_state": {"method": "r²SCAN+rVV10", "program": "our DFT code", "energy_above_hull_meV_per_atom": 0, "magnetic_order_without_4f_moments": "none"}, "notes_on_the_results": {"notes": ["Every transition is moved up by 0.46 eV, which makes the least direct gap 1.31 eV, as in HSE06. The band gap in HSE06 is 1.28 eV, and without phonons nothing is absorbed between the two.", "The transition across r²SCAN+rVV10's least direct gap, at a point near k = (0.21, 0.17, 0.25), is forbidden or nearly so: its Kane energy 2|p|²/m is under 0.01 eV. The first transition at that point whose mean Kane energy is 1 eV or more lies 2.21 eV higher.", "Direct absorption that is under 1 per μm, but can still matter in a thick piece, begins at the least direct gap of 1.31 eV.", "Some polarisation reaches 1 per μm at 1.34 eV, but from 1.50 to 1.72 eV none does, and only at 1.83 eV do they all. The first polarisation lies nearly perpendicular to the ab plane and the last at 5° from a, 89° apart. In between, the strongest absorption falls back to 0.00 per μm, at 1.62 eV.", "Up to 8 eV, the mean ε₂, smoothed by 0.1 eV, has peaks of 0.78 at 1.8 eV, 1.4 at 2.9 eV, 7.7 at 3.7 eV and 1.8 at 5.1 eV.", "Light of 589 nm lies above the direct gap, so the index there is the real part of a complex one, which we haven't tested and which can change fast with the wavelength. The mean index rises by 0.3832 from 656 to 486 nm, for an Abbe number of 3.4, which doesn't count, since the crystal absorbs at or near those wavelengths.", "Sunlight (AM1.5G) offers 36.3 mA/cm² above the band gap of 1.28 eV, of which a film 500 nm thick on a mirror, with no reflection at its front, absorbs 17.5. With only the radiative loss of a perfect absorber with that gap, a film's efficiency would be 15.6%.", "A weaker band lies below the main absorption, and the onset at 1 per μm may be either's.", "The remaining notes are on the crystal's structure and ground state.", "At its size, the gap in r²SCAN+rVV10 is typically 20 to 40% too narrow, by our tests, and can be under half the real one."]}, "run_times": {"this_property": ["Our DFT code, HSE06 single point with band energies (64 atoms, 3 k-points, bands at 8 k-points): 67 min on 32 vCPUs (Intel Xeon).", "Our DFT code, r²SCAN+rVV10 single point with independent-particle optics (64 atoms, 20 k-points, 10-point k-mesh for the optics, 670 bands, k·p interpolation between the k-points): 4.0 min on 16 vCPUs (Intel Xeon).", "Our DFT code, r²SCAN+rVV10 single point with independent-particle optics (64 atoms, 20 k-points, 1 k-point for the optics, 197 empty bands): 2.5 min on 16 vCPUs (Intel Xeon).", "Together these used 37 vCPU-hours."]}}